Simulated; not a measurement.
{"series": "Responses to fields and strains: AlN with 4 X on cation sites and 4 Ti on cation sites, in a cell of 48 formula units, as a film at +2% strain", "what_changes": "the element X", "about": "These values are gathered from the members' own records, and the series may have further members that aren't given here. A pair of members is compared in the methods that have both. The methods disagree on it if two put it in opposite orders, each by more than any stated margin, and it's otherwise too close to tell if one is within that margin. Signs are counted likewise. A percentage is null where the mean size is within the margin. Agreement between methods doesn't show that they're right.", "quantities": [{"quantity": "the wurtzite phase's static permittivity along c", "methods_and_checks": ["DFT, for one domain at 0 K, from structures that the learned potential PET-MAD proposed. Each functional has its own relaxations. Against measurements, the static permittivity of stress-free cells in r²SCAN+rVV10 had errors of −35 to +15% (9 values) in AlN and its alloys."], "members": [{"member": "Mg", "r²SCAN+rVV10": 11.71, "r²SCAN": 11.7, "PBEsol": 12.73, "LDA": 12.46}, {"member": "Ca", "r²SCAN+rVV10": 11.89, "r²SCAN": 11.92, "PBEsol": 12.9, "LDA": 12.61}, {"member": "Zn", "r²SCAN+rVV10": 12.33, "r²SCAN": 12.34, "PBEsol": 13.39, "LDA": 13.08}], "agreement": {"margin": 0.05, "all methods": {"on_each_member's_sign": {"agree": 3, "disagree": 0}, "on_each_pair's_order": {"agree": 3, "disagree": 0}}, "r²SCAN against r²SCAN+rVV10": {"on_each_member's_sign": {"agree": 3, "disagree": 0}, "on_each_pair's_order": {"agree": 3, "disagree": 0}, "mean_difference": 0.01, "mean_absolute_difference_as_percent_of_the_mean_size": 0.1, "mean_absolute_difference_in_changes_between_members_as_percent_of_their_mean_size": 6.5}, "PBEsol against r²SCAN+rVV10": {"on_each_member's_sign": {"agree": 3, "disagree": 0}, "on_each_pair's_order": {"agree": 3, "disagree": 0}, "mean_difference": 1.03, "mean_absolute_difference_as_percent_of_the_mean_size": 8.6, "mean_absolute_difference_in_changes_between_members_as_percent_of_their_mean_size": 8.1}, "LDA against r²SCAN+rVV10": {"on_each_member's_sign": {"agree": 3, "disagree": 0}, "on_each_pair's_order": {"agree": 3, "disagree": 0}, "mean_difference": 0.74, "mean_absolute_difference_as_percent_of_the_mean_size": 6.2, "mean_absolute_difference_in_changes_between_members_as_percent_of_their_mean_size": 4.8}}}, {"quantity": "the wurtzite phase's e33, in C/m²", "methods_and_checks": ["DFT, for one domain at 0 K, from structures that the learned potential PET-MAD proposed. Each functional has its own relaxations. Against measurements, the constants e of stress-free cells in r²SCAN+rVV10 had errors of −13 to +24% (14 values) in AlN and its alloys."], "members": [{"member": "Mg", "r²SCAN+rVV10": 2.37, "r²SCAN": 2.29, "PBEsol": 2.51, "LDA": 2.62}, {"member": "Ca", "r²SCAN+rVV10": 2.18, "r²SCAN": 2.11, "PBEsol": 2.34, "LDA": 2.43}, {"member": "Zn", "r²SCAN+rVV10": 2.24, "r²SCAN": 2.17, "PBEsol": 2.39, "LDA": 2.49}], "agreement": {"margin": 0.015, "all methods": {"on_each_member's_sign": {"agree": 3, "disagree": 0}, "on_each_pair's_order": {"agree": 3, "disagree": 0}}, "r²SCAN against r²SCAN+rVV10": {"on_each_member's_sign": {"agree": 3, "disagree": 0}, "on_each_pair's_order": {"agree": 3, "disagree": 0}, "mean_difference": -0.0733, "mean_absolute_difference_as_percent_of_the_mean_size": 3.2, "mean_absolute_difference_in_changes_between_members_as_percent_of_their_mean_size": 5.3}, "PBEsol against r²SCAN+rVV10": {"on_each_member's_sign": {"agree": 3, "disagree": 0}, "on_each_pair's_order": {"agree": 3, "disagree": 0}, "mean_difference": 0.15, "mean_absolute_difference_as_percent_of_the_mean_size": 6.6, "mean_absolute_difference_in_changes_between_members_as_percent_of_their_mean_size": 10.5}, "LDA against r²SCAN+rVV10": {"on_each_member's_sign": {"agree": 3, "disagree": 0}, "on_each_pair's_order": {"agree": 3, "disagree": 0}, "mean_difference": 0.25, "mean_absolute_difference_as_percent_of_the_mean_size": 11.0, "mean_absolute_difference_in_changes_between_members_as_percent_of_their_mean_size": 0.0}}}, {"quantity": "the wurtzite phase's d33 with its plane clamped, in pm/V", "methods_and_checks": ["DFT, for one domain at 0 K, from structures that the learned potential PET-MAD proposed. Each functional has its own relaxations. Against measurements, the constants d of stress-free cells in r²SCAN+rVV10 had errors of −22 to +28% (9 values) in AlN and its alloys."], "members": [{"member": "Mg", "r²SCAN+rVV10": 9.41, "r²SCAN": 9.03, "PBEsol": 11.19, "LDA": 11.29}, {"member": "Ca", "r²SCAN+rVV10": 8.79, "r²SCAN": 8.48, "PBEsol": 10.57, "LDA": 10.65}, {"member": "Zn", "r²SCAN+rVV10": 8.19, "r²SCAN": 7.88, "PBEsol": 9.7, "LDA": 9.72}], "agreement": {"margin": 0.05, "all methods": {"on_each_member's_sign": {"agree": 3, "disagree": 0}, "on_each_pair's_order": {"agree": 3, "disagree": 0}}, "r²SCAN against r²SCAN+rVV10": {"on_each_member's_sign": {"agree": 3, "disagree": 0}, "on_each_pair's_order": {"agree": 3, "disagree": 0}, "mean_difference": -0.333, "mean_absolute_difference_as_percent_of_the_mean_size": 3.8, "mean_absolute_difference_in_changes_between_members_as_percent_of_their_mean_size": 5.7}, "PBEsol against r²SCAN+rVV10": {"on_each_member's_sign": {"agree": 3, "disagree": 0}, "on_each_pair's_order": {"agree": 3, "disagree": 0}, "mean_difference": 1.69, "mean_absolute_difference_as_percent_of_the_mean_size": 19.2, "mean_absolute_difference_in_changes_between_members_as_percent_of_their_mean_size": 22.1}, "LDA against r²SCAN+rVV10": {"on_each_member's_sign": {"agree": 3, "disagree": 0}, "on_each_pair's_order": {"agree": 3, "disagree": 0}, "mean_difference": 1.76, "mean_absolute_difference_as_percent_of_the_mean_size": 20.0, "mean_absolute_difference_in_changes_between_members_as_percent_of_their_mean_size": 28.7}}}, {"quantity": "the wurtzite phase's thickness coupling kt², in %", "methods_and_checks": ["DFT, for one domain at 0 K, from structures that the learned potential PET-MAD proposed. Each functional has its own relaxations. Against measurements, the coupling of stress-free cells in r²SCAN+rVV10 had errors of −4 to +94% (7 values) in AlN and its alloys."], "members": [{"member": "Mg", "r²SCAN+rVV10": 17.7, "r²SCAN": 16.7, "PBEsol": 20.0, "LDA": 21.1}, {"member": "Ca", "r²SCAN+rVV10": 15.4, "r²SCAN": 14.5, "PBEsol": 17.8, "LDA": 18.8}, {"member": "Zn", "r²SCAN+rVV10": 14.4, "r²SCAN": 13.5, "PBEsol": 16.4, "LDA": 17.3}], "agreement": {"margin": 0.15, "all methods": {"on_each_member's_sign": {"agree": 3, "disagree": 0}, "on_each_pair's_order": {"agree": 3, "disagree": 0}}, "r²SCAN against r²SCAN+rVV10": {"on_each_member's_sign": {"agree": 3, "disagree": 0}, "on_each_pair's_order": {"agree": 3, "disagree": 0}, "mean_difference": -0.933, "mean_absolute_difference_as_percent_of_the_mean_size": 5.9, "mean_absolute_difference_in_changes_between_members_as_percent_of_their_mean_size": 3.0}, "PBEsol against r²SCAN+rVV10": {"on_each_member's_sign": {"agree": 3, "disagree": 0}, "on_each_pair's_order": {"agree": 3, "disagree": 0}, "mean_difference": 2.23, "mean_absolute_difference_as_percent_of_the_mean_size": 14.1, "mean_absolute_difference_in_changes_between_members_as_percent_of_their_mean_size": 12.1}, "LDA against r²SCAN+rVV10": {"on_each_member's_sign": {"agree": 3, "disagree": 0}, "on_each_pair's_order": {"agree": 3, "disagree": 0}, "mean_difference": 3.23, "mean_absolute_difference_as_percent_of_the_mean_size": 20.4, "mean_absolute_difference_in_changes_between_members_as_percent_of_their_mean_size": 15.2}}}, {"quantity": "the wurtzite phase's C33, in GPa", "methods_and_checks": ["DFT, for one domain at 0 K, from structures that the learned potential PET-MAD proposed. Each functional has its own relaxations. Against measurements, the stiffness of stress-free cells in r²SCAN+rVV10 had errors of −16 to +14% (19 values) in AlN and its alloys."], "members": [{"member": "Mg", "r²SCAN+rVV10": 252.0, "r²SCAN": 254.0, "PBEsol": 225.0, "LDA": 232.0}, {"member": "Ca", "r²SCAN+rVV10": 248.0, "r²SCAN": 249.0, "PBEsol": 221.0, "LDA": 229.0}, {"member": "Zn", "r²SCAN+rVV10": 274.0, "r²SCAN": 275.0, "PBEsol": 247.0, "LDA": 256.0}], "agreement": {"margin": 1.5, "all methods": {"on_each_member's_sign": {"agree": 3, "disagree": 0}, "on_each_pair's_order": {"agree": 3, "disagree": 0}}, "r²SCAN against r²SCAN+rVV10": {"on_each_member's_sign": {"agree": 3, "disagree": 0}, "on_each_pair's_order": {"agree": 3, "disagree": 0}, "mean_difference": 1.33, "mean_absolute_difference_as_percent_of_the_mean_size": 0.5, "mean_absolute_difference_in_changes_between_members_as_percent_of_their_mean_size": 3.8}, "PBEsol against r²SCAN+rVV10": {"on_each_member's_sign": {"agree": 3, "disagree": 0}, "on_each_pair's_order": {"agree": 3, "disagree": 0}, "mean_difference": -27.0, "mean_absolute_difference_as_percent_of_the_mean_size": 10.5, "mean_absolute_difference_in_changes_between_members_as_percent_of_their_mean_size": 0.0}, "LDA against r²SCAN+rVV10": {"on_each_member's_sign": {"agree": 3, "disagree": 0}, "on_each_pair's_order": {"agree": 3, "disagree": 0}, "mean_difference": -19.0, "mean_absolute_difference_as_percent_of_the_mean_size": 7.4, "mean_absolute_difference_in_changes_between_members_as_percent_of_their_mean_size": 7.7}}}]}